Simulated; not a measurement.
{"series": "Hf(CH2)* → Hf* + CH2*, on the clean faces of conductors", "what_changes": "the face", "about": "These values are gathered from the members' own records, and the series may have further members that aren't given here. A pair of members is compared in the methods that have both. The methods disagree on it if two put it in opposite orders, each by more than any stated margin, and it's otherwise too close to tell if one is within that margin. Signs are counted likewise. A percentage is null where the mean size is within the margin. Agreement between methods doesn't show that they're right.", "quantities": [{"quantity": "the reaction's energy, in eV", "methods_and_checks": ["Plane-wave PAW DFT. rev-vdW-DF2 made the structures and vibrations, from starts that learned potentials proposed, and r²SCAN+rVV10, optB88-vdW and RPBE are single points on those structures. optB88-vdW is close kin to rev-vdW-DF2, so their agreement shows little, and RPBE has no dispersion, so it binds large fragments too weakly. A star marks what is adsorbed. Each fragment is alone in its cell on a clean face, where a film that grows is crowded and rough. Energies are electronic, with no zero-point energy unless they say so. Against 9 binding energies of H, O and small molecules on Ru, Rh and Ir, derived from measurements, the mean absolute error was 0.33 eV (29% of the mean size) in rev-vdW-DF2, 0.49 (43%) in r²SCAN+rVV10, 0.33 (29%) in optB88-vdW and 0.29 (25%) in RPBE. In rev-vdW-DF2, all of them were too strong. RPBE's error is mostly that of NH₃ and two alkanes, which it binds too weakly or not at all. In rev-vdW-DF2, 7 differences between them of over 0.2 eV (0.61 on average) were 25% off, and 100% had the right sign. So rev-vdW-DF2 missed our pass mark (0.2 eV and 25%, with differences under 50% off and 85% right in sign). Trends between faces are barely tested. No measured case had a halogen, a precursor or a large ligand, or was on Mo or a compound. In all 26 whole reactions that were checked against tabulated enthalpies (of metal halides, carbonyls and RuO₄), all four methods put the way from the gaseous precursor to the film too far uphill, by a mean 1.6 to 1.9 eV a molecule (47% to 57% of the mean size). Their spread doesn't show this error, and how it's shared among the steps is unknown."], "members": [{"member": "HfN(100)", "rev-vdW-DF2": 1.53, "r²SCAN+rVV10": 1.33, "optB88-vdW": 1.44, "RPBE": 1.48}, {"member": "HfSi(210)", "rev-vdW-DF2": 0.37, "r²SCAN+rVV10": 0.49, "optB88-vdW": 0.43, "RPBE": 0.56}], "agreement": {"margin": 0.05, "all methods but RPBE": {"on_each_member's_sign": {"agree": 2, "disagree": 0}, "on_each_pair's_order": {"agree": 1, "disagree": 0}}, "all methods": {"on_each_member's_sign": {"agree": 2, "disagree": 0}, "on_each_pair's_order": {"agree": 1, "disagree": 0}}, "r²SCAN+rVV10 against rev-vdW-DF2": {"on_each_member's_sign": {"agree": 2, "disagree": 0}, "on_each_pair's_order": {"agree": 1, "disagree": 0}, "mean_difference": -0.04, "mean_absolute_difference_as_percent_of_the_mean_size": 16.8, "mean_absolute_difference_in_changes_between_members_as_percent_of_their_mean_size": 27.6}, "optB88-vdW against rev-vdW-DF2": {"on_each_member's_sign": {"agree": 2, "disagree": 0}, "on_each_pair's_order": {"agree": 1, "disagree": 0}, "mean_difference": -0.015, "mean_absolute_difference_as_percent_of_the_mean_size": 7.9, "mean_absolute_difference_in_changes_between_members_as_percent_of_their_mean_size": 12.9}, "RPBE against rev-vdW-DF2": {"on_each_member's_sign": {"agree": 2, "disagree": 0}, "on_each_pair's_order": {"agree": 1, "disagree": 0}, "mean_difference": 0.07, "mean_absolute_difference_as_percent_of_the_mean_size": 12.6, "mean_absolute_difference_in_changes_between_members_as_percent_of_their_mean_size": 20.7}}}, {"quantity": "the barrier, as the rise from the reactants to the highest of them, the top and the products, in eV", "methods_and_checks": ["Plane-wave PAW DFT. rev-vdW-DF2 made the structures and vibrations, from starts that learned potentials proposed, and r²SCAN+rVV10, optB88-vdW and RPBE are single points on those structures. optB88-vdW is close kin to rev-vdW-DF2, so their agreement shows little, and RPBE has no dispersion, so it binds large fragments too weakly. A star marks what is adsorbed. Each fragment is alone in its cell on a clean face, where a film that grows is crowded and rough. Energies are electronic, with no zero-point energy unless they say so. Against 15 barriers of small molecules on Ru, Rh, Ir and NiAl, derived from measurements (three are those of functionals that match molecular beams, one of them RPBE), the mean absolute error was 0.41 eV (46% of the mean size) in rev-vdW-DF2, 0.50 (55%) in r²SCAN+rVV10, 0.35 (39%) in optB88-vdW and 0.16 (18%) in RPBE. On average rev-vdW-DF2 put the 7 from the gas 0.56 eV (77%) too low, the 5 splittings on the surface 0.29 eV (31%) too low and the 3 recombinations 0.28 eV (22%) too high. In rev-vdW-DF2, 29 differences between them of over 0.2 eV (0.87 on average) were 58% off, and 86% had the right sign. So rev-vdW-DF2 missed our pass mark (0.2 eV and 25%, with differences under 50% off and 85% right in sign). RPBE met it. Trends between faces are barely tested. No measured case had a halogen, a precursor or a large ligand, or was on Mo or a silicide. In all 26 whole reactions that were checked against tabulated enthalpies (of metal halides, carbonyls and RuO₄), all four methods put the way from the gaseous precursor to the film too far uphill, by a mean 1.6 to 1.9 eV a molecule (47% to 57% of the mean size). Their spread doesn't show this error, and how it's shared among the steps is unknown."], "members": [{"member": "HfN(100)", "rev-vdW-DF2": 2.03, "r²SCAN+rVV10": 1.94, "optB88-vdW": 1.92, "RPBE": 1.93}, {"member": "HfSi(210)", "rev-vdW-DF2": 0.87, "r²SCAN+rVV10": 1.03, "optB88-vdW": 0.94, "RPBE": 1.06}], "agreement": {"margin": 0.05, "all methods but RPBE": {"on_each_member's_sign": {"agree": 2, "disagree": 0}, "on_each_pair's_order": {"agree": 1, "disagree": 0}}, "all methods": {"on_each_member's_sign": {"agree": 2, "disagree": 0}, "on_each_pair's_order": {"agree": 1, "disagree": 0}}, "r²SCAN+rVV10 against rev-vdW-DF2": {"on_each_member's_sign": {"agree": 2, "disagree": 0}, "on_each_pair's_order": {"agree": 1, "disagree": 0}, "mean_difference": 0.035, "mean_absolute_difference_as_percent_of_the_mean_size": 8.6, "mean_absolute_difference_in_changes_between_members_as_percent_of_their_mean_size": 21.6}, "optB88-vdW against rev-vdW-DF2": {"on_each_member's_sign": {"agree": 2, "disagree": 0}, "on_each_pair's_order": {"agree": 1, "disagree": 0}, "mean_difference": -0.02, "mean_absolute_difference_as_percent_of_the_mean_size": 6.2, "mean_absolute_difference_in_changes_between_members_as_percent_of_their_mean_size": 15.5}, "RPBE against rev-vdW-DF2": {"on_each_member's_sign": {"agree": 2, "disagree": 0}, "on_each_pair's_order": {"agree": 1, "disagree": 0}, "mean_difference": 0.045, "mean_absolute_difference_as_percent_of_the_mean_size": 10.0, "mean_absolute_difference_in_changes_between_members_as_percent_of_their_mean_size": 25.0}}}]}